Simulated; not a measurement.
{"material": "amorphous B₆₂Ca₂₁Si₁₇ oxynitride with 32% N", "nominal_atomic_percent": {"B": 27.24, "Ca": 9.23, "N": 17.94, "O": 38.12, "Si": 7.47}, "how_its_cells_were_made": "The learned potential PET-MAD-S 1.6 cooled 6 melts of about 99 atoms (starting temperature 2900 to 3600 K) at 79 to 100 K/ps, with its pressure corrected to DFT's, to 45% of their starting temperature, and then to 300 K in a few ps. VASP, in r²SCAN+rVV10 without spin, then relaxed each glass's atoms and volume at 0 K. Springs kept the hot anions from pairing. So fast a quench leaves more disorder than a real glass has, and the composition may really crystallise or unmix.", "caution": "Some of these results are doubtful; see the notes after them.", "cell": "Number 1 of 6. One cell's values scatter about the glass's.", "atoms_in_the_cell": {"B": 28, "Ca": 9, "N": 18, "O": 38, "Si": 7}, "structure": {"method": "A learned potential's quench, last relaxed in r²SCAN+rVV10 by our DFT code.", "cubic_cell_side_angstrom": 10.586, "positions_angstrom": {"B": [[5.49, 7.04, 6.8], [10.53, 4.48, 8.44], [1.18, 0.25, 5.76], [3.1, 6.83, 2.79], [7.26, 5.18, 1.36], [2.32, 5.29, 4.21], [2.75, 9.82, 3.28], [4.96, 1.56, 6.53], [4.07, 3.53, 4.72], [9.39, 5.37, 10.48], [2.18, 3.38, 8.65], [10.4, 1.86, 10.37], [2.84, 2.16, 6.59], [4.81, 10.0, 10.55], [7.12, 0.12, 6.75], [1.93, 9.46, 8.1], [9.01, 7.64, 3.67], [4.52, 8.76, 8.33], [8.01, 7.27, 0.51], [8.94, 8.93, 1.84], [0.66, 4.0, 0.02], [6.65, 9.16, 1.18], [1.8, 8.42, 1.8], [0.37, 6.54, 4.97], [5.08, 10.5, 2.58], [4.25, 5.93, 8.28], [0.22, 9.52, 3.68], [7.06, 8.64, 7.92]], "Ca": [[5.57, 3.14, 2.02], [9.63, 3.23, 2.4], [7.54, 5.51, 7.78], [8.01, 0.78, 9.88], [1.29, 6.81, 9.93], [2.92, 7.91, 5.75], [10.01, 8.48, 6.86], [6.93, 5.39, 4.23], [4.79, 6.66, 0.13]], "N": [[3.33, 6.3, 3.97], [10.45, 4.94, 0.69], [2.65, 3.93, 4.53], [5.67, 8.25, 7.62], [8.66, 1.29, 3.55], [9.69, 8.82, 3.07], [6.19, 1.1, 6.48], [0.78, 2.64, 0.55], [2.74, 7.37, 1.62], [1.13, 4.21, 9.21], [3.98, 10.16, 3.39], [8.07, 5.87, 0.28], [0.08, 10.38, 4.83], [1.55, 9.17, 3.12], [5.33, 9.78, 1.28], [7.81, 9.83, 1.67], [2.11, 0.0, 9.12], [1.82, 1.53, 5.68]], "O": [[0.97, 5.68, 4.07], [2.22, 0.54, 1.11], [3.23, 6.19, 9.12], [3.41, 2.89, 1.67], [4.21, 6.42, 6.92], [0.98, 6.96, 6.08], [9.47, 2.38, 9.58], [6.44, 6.53, 6.06], [7.25, 10.07, 8.05], [9.56, 5.32, 9.02], [3.76, 1.19, 7.42], [1.16, 8.86, 0.66], [4.63, 8.92, 9.73], [3.0, 2.62, 9.47], [10.37, 0.43, 10.57], [4.67, 0.68, 9.98], [8.17, 4.24, 5.83], [1.27, 2.07, 3.03], [10.36, 4.03, 7.2], [1.48, 9.88, 6.68], [5.45, 5.49, 8.73], [6.77, 7.94, 0.54], [5.16, 3.89, 4.13], [8.1, 7.82, 8.01], [9.66, 7.03, 4.78], [10.51, 3.4, 4.69], [6.01, 0.8, 3.02], [4.12, 2.52, 5.8], [7.86, 7.22, 3.19], [3.33, 8.94, 7.73], [8.09, 10.2, 5.86], [9.13, 8.02, 0.79], [9.32, 1.77, 6.21], [2.36, 3.26, 7.31], [5.9, 5.31, 1.39], [0.99, 8.52, 8.54], [7.81, 4.39, 2.31], [7.47, 1.84, 1.16]], "Si": [[2.07, 2.11, 1.58], [9.09, 0.65, 5.01], [7.57, 0.83, 2.42], [9.48, 3.38, 5.99], [1.29, 10.36, 0.01], [3.38, 1.1, 9.06], [1.41, 2.73, 4.51]]}}, "density": {"method": "The volume that VASP's r²SCAN+rVV10 gave after the learned potential's quench.", "known_error": "It was 4% from the measured density (root mean square) in 45 oxide glasses and dense films.", "g_per_cm3": 2.41}, "thermal_conductivity": {"method": "Calculated by the harmonic theory of Allen and Feldman, in r²SCAN+rVV10 without spin, by our plane-wave PAW DFT code. That relaxed the cell's atoms again at its volume, to 0.003 eV/Å, and found its force constants by perturbation theory, at 500 eV and Γ. They were interpolated to 4×4×4 wavevectors, with the long-ranged forces of the Born charges. A mode's diffusivity sums its couplings to the others by the heat flux, and we gave that sum's delta function a Gaussian's standard deviation of 1.8 meV, which is four spacings of the lower half of the modes. The modes have Bose–Einstein statistics, and the structure is frozen at every temperature. Anharmonicity, the long free paths of sound waves, any electrons' heat and a film's interfaces are left out.", "known_error": "It usually reads low, and it failed its check on films. For about 55 bulk oxide glasses at room temperature, it gave a median 0.8 of the measured value, and 0.65 to 1.1 for eight in ten. About a quarter of those were measured as diffusivities, which we multiplied by our own heat capacities. For 19 oxide and nitride films the median was 0.8 too, but that range was 0.5 to 1.6, and it predicted the changes between one laboratory's films no better than assuming none. In–Zn and In–Ga–Zn oxides read 0.45 to 0.75, and no oxide of Hf or Zr could be checked. Other temperatures are nearly unchecked, and the cold values can be much lower still, as Si₃N₄'s was at 100 K.", "at_300_k_w_per_m_k": 0.756, "along_x_y_and_z_at_300_k_w_per_m_k": [0.823, 0.681, 0.764], "by_temperature_w_per_m_k": {"100 K": 0.367, "150 K": 0.509, "200 K": 0.612, "250 K": 0.692, "300 K": 0.756, "400 K": 0.85, "500 K": 0.915, "600 K": 0.959}}, "dielectric_response": {"method": "Perturbation theory in r²SCAN+rVV10 by our DFT code, on a shifted 2×2×2 mesh, with the ions' part from the harmonic modes at Γ. One soft mode can dominate that part in a cell.", "known_error": "These weren't themselves checked against measurements. In 356 oxide cells both constants were a median 2% above those of a method in VASP, whose static constant erred by about 25% against measured oxides. That one was 1.6 to 1.8 times too high for five of nine films with much La or Zr, and only 0.4 to 0.6 of the four highest measured constants, those of Nb₂O₅, SrTa₂O₆, LaLuO₃ and a bismuth borate.", "electronic_dielectric_constant": 2.85, "static_dielectric_constant": 6.47, "mean_born_charges_e": {"B": 2.08, "Ca": 2.4, "N": -1.98, "O": -1.76, "Si": 3.21}}, "notes_on_the_results": {"caution": ["In this cell, as last relaxed in r²SCAN+rVV10 by our DFT code, boron has only two neighbours within 2 Å at 2 of 28 sites. The learned potential's fast quench often leaves such atoms, which a real glass needn't have. In r²SCAN+rVV10, cells with them typically have a harmonic mode at 1,800 to 2,100 cm⁻¹, which cells without them lack."]}, "run_times": ["r²SCAN+rVV10 relaxation, perturbation theory with a field and Allen–Feldman sums in our DFT code (100 atoms): 382 s on 16 vCPUs (AMD EPYC)."]}